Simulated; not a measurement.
{"film": "amorphous Ga–Zn oxide (Ga:Zn = 1:5)", "defect": "one added Cl", "method": "Plane-wave PAW DFT in our DFT code, at the one k-point (¼, ¼, ¼) and at the film's own fixed lattice. r²SCAN found the structures, with the middle of a smooth cutoff at 330 eV in the searches and then at 540 eV. HSE06, DD-PBE0 and HISS are single points at those structures, at 510 eV. DD-PBE0 has 1/ε∞ = 0.288 of exact exchange, by the film's calculated ε∞, and HISS is a double range-separated hybrid. An even number of electrons was relaxed without spin, and then tested for a lower magnetic state in r²SCAN, but not in the hybrids. \"HSE06, relaxed\" is no single point, but has each structure converged again in HSE06. At each charge DFT relaxed starting structures about the site. Where a first round of those gave a form of the wanted sort, with an even number of electrons, a learned potential proposed more. The lowest form of that sort was taken, which needn't be the lowest in the cell. Where hops were searched, it then settled, step by step, into any lower minimum that it reaches with its charge kept, either over less than 0.2 eV or, if that minimum is no hop away, by a way no higher than its lowest hop. The film wasn't annealed about it. Only the ion Cl⁻ was searched, between the film's atoms or in the place of an O that it pushes out. The first starts lay within about 3.5 Å of the chosen O, and were followed wherever they relaxed to. A formation energy has the Fermi level at the same method's conduction edge, counts Cl from ½Cl₂ at rest, and has Kumagai and Oba's correction for a charge's images. A site that has no such form, as one that traps nothing, has no value. Two sites that lead to one form count once. Each quantity is over the sites that have it in all the methods shown, if there are at least four, and a method that lacks over a fifth of its sites isn't shown. Any groups are by the metals about the defect's anion, or for a level or a filling about the O that was taken out.", "film's_making": "The film is modelled by 7 cubic, periodic and stoichiometric cells of 150 atoms, with no surface and no hydrogen of their own. A learned potential cooled each from a melt, at 30 K/ps from 1,900 to 700 K, at no pressure. Most compositions were cooled more slowly, but those like this one then tend to crystallise. 1 more of this film's cells was dropped for beginning to crystallise. r²SCAN relaxed the cells to zero pressure, though a cube keeps a shear stress of about 1 GPa, and aged them: it put a vacancy (neutral, and +2) or a proton at each O, or a hydride beside each metal atom, relaxed, undid that and relaxed again, and kept any form that was over 0.04 eV lower with no O–O or metal–metal bond. A wider search can still find lower ones. A sputtered or ALD film isn't made so, and its structure may differ.", "known_errors": {"levels": "At 30 sites of ten such defects in three compositions, r²SCAN's search was repeated with up to twice the starts and other random shakes. Of their 55 forms, 51 kept their energy within 0.05 eV. The other four differed by 0.3 to 0.5 eV (20 to 35% of r²SCAN's mean gap), two each way, so a search can miss a lower form. In cells four times as large, relaxed again in r²SCAN at the lower cutoff and with no new search, 55 formation energies moved by 0.13 eV, and 39 levels by 0.12 (root mean squares; both about 9% of that gap). Those of charged added O, of two holes and of two trapped electrons moved by up to 0.5. At the same structures, 16 r²SCAN levels differed in VASP by 0.04 eV, and 47 formation energies by 0.08 (root mean squares; 3 and 6% of that gap)."}, "lab_check": {"levels": "No energy or level of this defect in an amorphous film was compared with a measurement, so those and their trends with composition are unchecked. In crystals, the enthalpies of making ZnCl₂, GaCl₃ and InCl₃ from their metals' oxides and Cl₂, with O₂ given off, were compared with measured ones, at 298 K and with r²SCAN's harmonic modes. HSE06's were 0.06 eV off for each Cl (a root mean square; 25% of these small enthalpies), within our bar of 0.2 eV, r²SCAN's 28%, DD-PBE0's 24% and HISS's 9%. HSE06's changes between metals were off by 12% of the measured changes, within our bar of 50%. None has dispersion, which would lower these open crystals, so errors may cancel there. HSE06's gap of amorphous InGaZnO₄ is 21% under measured ones, and DD-PBE0's and HISS's are 8 to 9% over."}, "density_g/cm³": 5.27, "sites": "7 in 7 cells, each an O that was chosen at random, apart from its cell's others", "of_which_had_their_hops_searched,_and_so_could_settle_lower": 6, "mean_gap_eV": {"r²SCAN": 1.33, "HSE06": 2.52, "DD-PBE0": 3.59, "HISS": 3.41, "HSE06, relaxed": 2.55}, "the formation energy at charge −1, in eV": {"sites": 7, "mean": {"r²SCAN": -1.54, "HSE06": -1.45, "DD-PBE0": -1.95, "HISS": -1.97, "HSE06, relaxed": -1.46}, "standard_deviation": {"r²SCAN": 0.34, "HSE06": 0.38, "DD-PBE0": 0.41, "HISS": 0.48, "HSE06, relaxed": 0.38}, "least": {"r²SCAN": -1.93, "HSE06": -1.87, "DD-PBE0": -2.4, "HISS": -2.46, "HSE06, relaxed": -1.88}, "most": {"r²SCAN": -1.01, "HSE06": -0.86, "DD-PBE0": -1.29, "HISS": -1.11, "HSE06, relaxed": -0.87}}}